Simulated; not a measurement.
{"formula": "Sc10Sb3Te3", "space_group": "P-62m", "property": "Bader charges", "method": {"name": "r²SCAN, with Bader's analysis of the density", "program": "our DFT code", "known_error": "In our tests on over 100 crystals, our DFT code's and VASP's mean charges of an element differed by 0.01 e in the median, and by about 0.3 e at most, in perchlorates, where our DFT code's match a calculation with all the electrons."}, "notes": ["Sites are numbered by element in the order of the structure's list, and are given only where an element's atoms differ by 0.05 e or more.", "A Bader charge is not an oxidation state: in a salt it's usually smaller, and in an alloy it also counts how the atoms share the space.", "Our own script averages the atoms' charges, and gives any maximum of the density on a bond between two like atoms of a non-metal or metalloid to those atoms.", "Electrons between the atoms, as in an electride, count as an atom's unless the density has a maximum there.", "The values leave out spin–orbit coupling.", "The remaining notes are on the crystal's structure and ground state.", "r²SCAN can give a metal moments that are too large, or that the real one lacks, and can choose the wrong order."], "structure": {"cell": {"a": 8.495, "c": 5.839}, "sites": [["Sc", "3f", 0.2522, 0, 0], ["Sc", "3g", 0.7471, 0, 0.5], ["Sc", "4h", "1/3", "2/3", 0.2513], ["Sb", "3f", 0.6163, 0, 0], ["Te", "3g", 0.3823, 0, 0.5]], "relaxed_in": "r²SCAN", "starting_structure": "a calculated one from the Alexandria database"}, "values": {"mean_charges_e": {"Sc": 1.22, "Sb": -2.19, "Te": -1.88}, "charges_of_unlike_sites_e": {"Sc1": 1.28, "Sc2": 1.23, "Sc3": 1.17}, "mean_basin_volumes_Å3": {"Sc": 14.4, "Sb": 37.6, "Te": 36.0}}, "ground_state": {"method": "r²SCAN", "program": "our DFT code", "energy_above_hull_meV_per_atom": 64, "magnetic_order": "antiferromagnetic"}, "run_times": {"this_property": ["Our DFT code, r²SCAN single point with Bader charges (32 atoms, 180 k-points, spin-polarised): 1.9 min on 16 vCPUs (AMD EPYC)."]}}